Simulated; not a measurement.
{"formula": "InSiS3", "space_group": "C2/m", "property": "one free layer's structure and bands, and the energy to peel it off the crystal", "method": {"name": "r²SCAN+rVV10, with HSE06 for the gap that is marked so", "program": "dft", "known_error": "In our tests its exfoliation energies lay within the wide scatter of measurements for three crystals and 35% under the one measurement for a fourth, the gaps of 11 monolayers were on average a fifth narrower than tunnelling spectra give on a substrate (which itself narrows them), and the ionisation energies of three dichalcogenides were within 0.15 eV of the usual values on a substrate, so that with the narrow gaps their affinities came out 0.4 to 0.6 eV too large, while wide-gap BN's ionisation energy was 1.5 eV too small. Those tests were all without HSE06."}, "notes": ["Here k is in the reciprocal vectors of the layer's cell.", "The layer's values leave out spin–orbit coupling.", "The shortest contact between the crystal's layers is S–S.", "The layer was relaxed with about 14 Å of vacuum between its images, keeping its symmetry, and wasn't tested for distortions or unstable vibrations. Its cell is converged to about 0.3% by its stress, with any steps made between relaxations in fixed cells.", "The space group and the ground state are the bulk crystal's, as are the sizes of the errors in the later notes, though their warnings about the method hold for the layer too.", "The remaining notes are on the crystal's structure and ground state.", "The gap in r²SCAN+rVV10 is typically 20 to 30% too narrow, by our tests."], "caution": "Some of these results are doubtful; see the notes after them.", "values": {"exfoliation_energy_meV_per_Å2": 16.6, "exfoliation_energy_meV_per_atom": 35, "layer_band_gap_eV": 2.03, "layer_gap_is_direct": null, "layer_least_direct_gap_eV": 2.08, "layer_least_direct_gap_at": "k = (0, 0.5)", "layer_band_gap_hse06_eV": 2.49, "layer_ionisation_energy_eV": 6.35, "layer_electron_affinity_eV": 4.32, "layer_magnetic_order": "none", "layer_thickness_between_outermost_nuclei_Å": 8.55, "layer_strain_when_freed_percent": {"least": -0.5, "greatest": -0.2}, "layer_spacing_in_the_crystal_Å": 10.34, "shortest_contact_between_layers_Å": 3.6}, "structure": {"free_layer": {"layer_group_in_its_standard_setting": "c2/m11", "cell": {"a": 3.525, "b": 6.22, "gamma": 106.46}, "columns": ["element", "x", "y", "height_Å"], "atoms": [["In", 0.9093, 0.8186, -0.872], ["In", 0.0907, 0.1814, 0.872], ["Si", 0.615, 0.2299, -3.079], ["Si", 0.385, 0.7701, 3.079], ["S", 0.1571, 0.3142, -4.276], ["S", 0.438, 0.876, -2.748], ["S", 0.6947, 0.3893, -1.195], ["S", 0.3053, 0.6107, 1.195], ["S", 0.562, 0.124, 2.748], ["S", 0.8429, 0.6858, 4.276]], "relaxed_in": "r²SCAN+rVV10"}, "bulk_crystal": {"cell": {"a": 11.987, "b": 3.532, "c": 10.344, "beta": 91.49}, "sites": [["In", "4i", 0.0937, 0, 0.082], ["Si", "4i", 0.3942, 0, 0.2956], ["S", "4i", 0.1464, 0, 0.5897], ["S", "4i", 0.3091, 0, 0.1141], ["S", "4i", 0.4303, 0, 0.7359]], "relaxed_in": "r²SCAN+rVV10", "starting_structure": "a calculated one from the Alexandria database"}}, "ground_state": {"method": "r²SCAN+rVV10", "program": "dft", "energy_above_hull_meV_per_atom": 61, "magnetic_order": "none"}, "notes_on_the_results": {"notes": ["The layer's gap comes out indirect, with its valence top at a point near k = (0.14, −0.06) and its conduction bottom at k = (0, 0.5), but by under 0.1 eV, too little for the method to settle.", "In HSE06, by the DFT code, at the same positions and without spin–orbit coupling, the layer's gap is 2.49 eV, indirect by 0.20 eV. The crystal's gap in HSE06 is 2.29 eV.", "The remaining notes are on the crystal's structure and ground state.", "The crystal lies 61 meV per atom above another structure of this formula, one built by analogy with a form of InSiTe₃, in space group P-31m."]}, "run_times": {"this_property": ["r²SCAN+rVV10 single point, 8 runs (10 atoms): from 8 s to 13 s (both of those: 28 k-points, cell with vacuum) on 4 vCPUs (AMD EPYC), summing to 90 s.", "r²SCAN+rVV10 relaxation in a fixed cell, 4 runs (10 atoms, 28 k-points, cell with vacuum): from 8 s (6 steps) to 10 s (8 steps) on 16 vCPUs (AMD EPYC), summing to 37 s.", "r²SCAN+rVV10 single point with band energies, 2 runs (10 atoms, 28 k-points, cell with vacuum): 8 s (bands at 38 k-points) and 14 s (bands at 61 k-points) on 16 vCPUs (AMD EPYC).", "r²SCAN+rVV10 single point with band energies (10 atoms, 28 k-points, bands at 15 k-points, cell with vacuum): 18 s on 4 vCPUs (AMD EPYC).", "HSE06 single point with band energies, 2 runs (10 atoms): 21 s (60 k-points, bands at 6 k-points) and 24 s (27 k-points, bands at 5 k-points, cell with vacuum) on 16 vCPUs (AMD EPYC).", "Together these used 35 vCPU-minutes."]}}